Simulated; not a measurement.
{"formula": "BaRuO3", "space_group": "R-3m", "property": "surface energy and band edges", "of": {"face": "(1 0 -1 4)", "terminations": ["Ru, with 2 O at 0.13 Å beneath it as cut", "2 O, with Ba at 1.00 Å beneath it as cut"]}, "method": {"name": "r²SCAN on a slab", "program": "dft", "known_error": "Magnets with a gap are untested, and on ten faces of other crystals ionisation energies were on average 0.8 eV too low in r²SCAN and 0.4 eV off in HSE06, and up to 1.7 and 1.1 too low."}, "notes": ["The slab was started in the crystal's magnetic order, and no other was tried at the face.", "The moments are sizes, for each element's outermost atoms, however deep those lie. Each is within a sphere whose radius is about 0.4 of its atom's shortest bond, so a change in that bond at the face changes the value by that alone.", "The cut breaks 24.8 Ba–O (2.88 to 3.01 Å), 7.1 Ru–O (1.98 to 1.99 Å) and 1.8 Ru–Ru (2.52 Å) bonds per nm², for the two new faces together.", "The slab's two sides differ, so its energy and stress are their means, and any pair of numbers is in the order of the terminations.", "The slab's atoms weren't shaken in DFT, so any distortion that orders the orbitals at the face may have been missed. In our tests with a U on six faces whose ions have a choice of orbitals, shaking lowered two surface energies, by 12 and 23%.", "The slab is bare and stoichiometric. A learned potential (PET-OMat) chose its cut and starting positions, from which r²SCAN relaxed it, with its middle held. A reconstruction may have been missed.", "The remaining notes are on the crystal's structure and ground state.", "A real form can lie above another if it is made at high pressure or temperature. DFT can also misrank two forms, as r²SCAN puts rutile above anatase, and hcp Co above bcc.", "r²SCAN can choose the wrong magnetic order, or give one to a crystal that really has none."], "caution": "Some of these results are doubtful; see the notes after them.", "structure": {"cell": {"a": 5.755, "c": 21.702}, "sites": [["Ba", "3a", 0, 0, 0], ["Ba", "6c", 0, 0, 0.2191], ["Ru", "3b", 0, 0, 0.5], ["Ru", "6c", 0, 0, 0.3837], ["O", "9e", 0.5, 0, 0], ["O", "18h", 0.1554, 0.8446, 0.5598]], "relaxed_in": "r²SCAN", "starting_structure": "a calculated one from the Materials Project", "slab": {"atoms": 75, "thickness_A": 18.4, "surface_cell": {"a": 5.75, "b": 9.82, "gamma": 90.0}}}, "values": {"mean_surface_energy_J_per_m2": 0.99, "ionisation_energy_eV": [4.44, 4.18], "electron_affinity_eV": [4.08, 3.82], "mean_tensile_surface_stress_averaged_over_directions_N_per_m": 0.2, "outer_atoms_move_out_from_slab_middle_A": [{"Ru": -0.36}, {"O": -0.2}], "moment_within_spheres_of_topmost_atoms_μB": [{"Ru": 0.4}, {"Ru": 1.2}], "their_moment_within_spheres_in_the_crystal_μB": [{"Ru": 0.98}, {"Ru": 0.0}]}, "ground_state": {"method": "r²SCAN", "program": "dft", "energy_above_hull_meV_per_atom": 6, "magnetic_order": "antiferromagnetic"}, "notes_on_the_results": {"notes": ["A calculation of the band edges in HSE06 failed.", "The surface stress isn't converged with thickness: a thinner slab gives -0.4 N/m.", "Another cut of this face gives 1.02 J/m².", "The remaining notes are on the crystal's structure and ground state.", "The crystal lies 6 meV per atom above another structure of this formula, one from the Materials Project in space group P6_3/mmc.", "Without a U, the gap in r²SCAN of a compound with moments on an open d shell can be several times too narrow.", "The ground state leaves out spin–orbit coupling, which is strong on Ru, and can change or remove the moments, and with them the order and any gap."]}, "run_times": {"this_property": ["The learned potential PET-OMat, first guess at the structure, which DFT may not use (15 atoms): 7 s on 4 vCPUs (AMD EPYC).", "The learned potential PET-OMat, screening and relaxations of candidate slabs, 4 runs: from 2.1 min (at most 96 atoms, 1 face) to 6.8 min (at most 96 atoms, 12 faces) on 16 vCPUs (AMD EPYC), summing to 17 min.", "r²SCAN single point, 21 runs (spin-polarised): from 52 s (30 atoms, 25 k-points, cell with vacuum) to 1.9 h (75 atoms, 60 k-points, cell with vacuum) on 16 vCPUs (AMD EPYC), summing to 3.7 h.", "r²SCAN single point, 4 runs (spin-polarised): from 25 s (15 atoms, 5×5×5 k-mesh) to 2.9 min (15 atoms, 175 k-points) on 4 vCPUs (AMD EPYC), summing to 5.8 min.", "r²SCAN single point (150 atoms, 10 k-points, spin-polarised, cell with vacuum): 27 min on 32 vCPUs (AMD EPYC).", "r²SCAN relaxation in a fixed cell, 8 runs (spin-polarised, cell with vacuum): from 3.5 min (45 atoms, 16 k-points, 6 steps) to 53 min (75 atoms, 12 k-points, 8 steps) on 16 vCPUs, summing to 2.9 h.", "r²SCAN relaxation in a fixed cell, 2 runs (8 k-points, spin-polarised, cell with vacuum): 2.7 h (150 atoms, 9 steps) and 2.9 h (90 atoms, 8 steps) on 32 vCPUs (AMD EPYC).", "r²SCAN single point with band energies, 4 runs (spin-polarised, cell with vacuum): from 2.9 min (45 atoms, 25 k-points, bands at 12 k-points) to 26 min (75 atoms, 25 k-points, bands at 26 k-points) on 16 vCPUs (AMD EPYC), summing to 64 min.", "r²SCAN single point with band energies, 2 runs (15 atoms, bands at 1 k-point, spin-polarised): 30 s (49 k-points) and 51 s (108 k-points) on 4 vCPUs (AMD EPYC).", "r²SCAN single point with band energies (150 atoms, 10 k-points, bands at 18 k-points, spin-polarised, cell with vacuum): 52 min on 32 vCPUs (AMD EPYC).", "HSE06 single point with band energies (15 atoms, 49 k-points, bands at 2 k-points, spin-polarised): 4.8 min on 16 vCPUs (Intel Xeon).", "HSE06 single point, 3 runs (spin-polarised, cell with vacuum): from 22 min (30 atoms, 9 k-points) to 2.8 h (45 atoms, 9 k-points) on 16 vCPUs (AMD EPYC), summing to 4.0 h.", "r²SCAN relaxation in a fixed cell, with its SCF unconverged (90 atoms, 8 k-points, spin-polarised, cell with vacuum): 27 min on 16 vCPUs (AMD EPYC).", "HSE06 single point, with its SCF unconverged (90 atoms, 6 k-points, spin-polarised, cell with vacuum): 19 min on 32 vCPUs (AMD EPYC).", "HSE06 single point, with its SCF unconverged, 2 runs (45 atoms, 6 k-points, spin-polarised, cell with vacuum): 4.3 to 14 min each on 16 vCPUs (AMD EPYC).", "HSE06 single point, unfinished (90 atoms, 6 k-points, spin-polarised, cell with vacuum): 10 h on 32 vCPUs (AMD EPYC).", "Together these used 755 vCPU-hours.", "These runs were for 5 cuts of its faces together."]}}